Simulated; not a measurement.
{"formula": "Sr2AlH7", "space_group": "C2/c", "property": "effective masses", "method": {"name": "r²SCAN without spin–orbit coupling or phonons, as the bare bands' conductivity masses, averaged over each edge's carriers at 300 K", "program": "The DFT code and BoltzTraP2 26.3.1", "known_error": "In our tests against HSE06 with spin–orbit coupling, r²SCAN's mean masses were 8% off for the electrons of 12 semiconductors and 13% off for the holes of nine, which were mostly too light."}, "notes": ["A carrier's mass is the harmonic mean over directions.", "The distance to the next band is the least at one k-point, among the states within 0.1 eV of the edge.", "Coordinates of k are in the reciprocal axes of the conventional cell.", "The remaining notes are on the crystal's structure and ground state.", "The gap in r²SCAN is typically 20 to 30% too narrow, by our tests."], "values": {"electron_mass_mₑ": 1.1, "electron_masses_by_direction_mₑ": {"along b": 0.87, "at 6° from [10−1]": 1.1, "at 26° from [101]": 1.6}, "electron_density_of_states_mass_mₑ": 1.7, "effective_density_of_conduction_states_at_300_K_per_cm3": 5.6e+19, "conduction_bottom_at": "near k = (0, 0.57, 0.04)", "distance_to_the_next_conduction_band_eV": 0.25, "hole_mass_mₑ": 1.6, "hole_masses_by_direction_mₑ": {"along b": 1.3, "at 14° from [10−1]": 1.4, "at 17° from [101]": 2.9}, "hole_density_of_states_mass_mₑ": 2.4, "effective_density_of_valence_states_at_300_K_per_cm3": 9.4e+19, "valence_top_at": "near k = (0.22, 0, −0.46)", "distance_to_the_next_valence_band_eV": 0.0}, "structure": {"cell": {"a": 13.544, "b": 9.74, "c": 7.99, "beta": 115.17}, "sites": [["Sr", "8f", 0.0939, 0.1701, 0.0214], ["Sr", "8f", 0.1388, 0.4285, 0.4769], ["Al", "8f", 0.1723, 0.1477, 0.6928], ["H", "8f", 0.0587, 0.399, 0.1274], ["H", "8f", 0.0744, 0.0413, 0.7059], ["H", "8f", 0.0893, 0.1709, 0.4596], ["H", "8f", 0.0967, 0.2882, 0.7269], ["H", "8f", 0.2339, 0.2426, 0.3305], ["H", "8f", 0.2391, 0.0045, 0.6671], ["H", "8f", 0.2489, 0.3581, 0.0736]], "relaxed_in": "r²SCAN", "starting_structure": "a calculated one from the Materials Project"}, "ground_state": {"method": "r²SCAN", "program": "dft", "energy_above_hull_meV_per_atom": 0, "magnetic_order": "none"}, "run_times": {"this_property": ["r²SCAN single point with band energies, 6 runs (40 atoms, 24 k-points): from 7 s (bands at 2 k-points) to 30 s (bands at 320 k-points) on 16 vCPUs (Intel Xeon), summing to 1.9 min.", "BoltzTraP2, band interpolation and Boltzmann transport (40 atoms, 7 bands, 529 irreducible k-points): 4 s on 4 vCPUs (AMD EPYC).", "Together these used 31 vCPU-minutes."]}}